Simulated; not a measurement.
{"property": "formation energy and charge levels of a defect in a 2D semiconductor or insulator", "host": "monolayer WS₂ (2H) under 2% biaxial compression", "formula": "WS2", "defect": "C on a site of S", "symbol": "C_S", "series": ["Atoms on a site of S, in monolayer WS₂ under 2% biaxial compression, with what is put in changing", "C_S in monolayer WS₂, with the biaxial strain changing"], "method": "Plane-wave PAW DFT in our DFT code, on a free-standing monolayer that repeats only in its plane, with no symmetry and no vibrations. r²SCAN+rVV10 made 65 rough relaxations in a cell of 48 sites at one k-point, from different sites, remade bonds, random moves and net spins, and from the lowest neutral shapes among 120 relaxations in the learned potential PET-MAD and in another. r²SCAN+rVV10 relaxed the lowest few at each charge in the main cell of 108 sites at Γ, and HSE06, which has no dispersion here, relaxed the lowest few of those, and each charge's shape at the next. r²SCAN+rVV10 also tried HSE06's lowest. rev-vdW-DF2 relaxed only r²SCAN+rVV10's lowest, or failing that HSE06's. Each of these three functionals has its own lattice, which is strained and held. Forces were brought under 0.025 eV/Å. The charges from −2 to +2 were tried. The screened hybrid is a single point on HSE06's structure. It is r²SCAN with a share of exact exchange that follows the sheet's calculated screening, from 7% at short range to 100% at long range. Spin–orbit coupling is only in the values that name it, which are single points with any moment along the normal. Each listed charge's lowest state in the main cell was tested by our DFT code's search for lower electronic states. A charged cell is corrected to a lone defect by our own form of the dielectric-slab correction (after Komsa and others, Phys. Rev. X 4, 031044), with r²SCAN+rVV10's static polarisabilities and the far atoms' potentials.", "lab_check_and_known_error": "This kind missed its lab check for levels, sites and ionisation energies, and passed it for the type of doping. The levels were measured by tunnelling in Mo and W dichalcogenides on substrates, while these sheets are free, and are themselves uncertain by 0.1 to 0.35 eV. With spin–orbit shifts added, HSE06's one-electron levels missed 21 measured depths by 0.30 eV on average (14% of the gap, against a mark of 10%), mostly by being shallower, and ordered 87% of clearly different pairs rightly. Its charge transition levels missed 12 by 0.29 eV (15%), the screened hybrid's by 0.27 (14%), and both ordered only 55% rightly. HSE06 had the measured type of doping in 24 of 26 cases, and the site, shape or spin in 10 of 14, some of them measured on thicker crystals, and two hosts' ionisation energies missed by 3% on average. Before doubtful measurements were set aside those were 25 of 29, 10 of 15 and, for three hosts, 6%. No formation energy was checked against a measurement. In r²SCAN+rVV10, and mostly in Mo and W dichalcogenides, a cell about twice as large moved formation energies and levels by 0.02 eV on average (under 1% of the mean energy or gap), though a shallow carrier's can move by 0.2. In that functional VASP repeated 49 formation energies to 0.02 eV on average (0.7% of their mean size), and 99 levels to under 0.01 eV (0.3% of the gap). In 59 cases from across this kind, a search with three times the starts found an HSE06 state that was over 0.1 eV lower (4% of a typical gap) at 10 of 195 charges, by up to 0.85 eV, though at none in a Mo or W dichalcogenide.", "definitions": "A defect counts as named while its guests stay near their sites and no other atom leaves its own by most of a bond. Other defects of the same atoms, such as swaps, weren't searched in full. Charge transition levels are thermodynamic, between the lowest shapes and spins found at each charge, and include the weakly screened energy of charging a sheet in vacuum. Of the band gaps, only the screened hybrid's and G₀W₀'s have that energy too, so a level just beyond another method's edge (a negative depth) can be inside a free sheet's gap. The screened hybrid's depths can be a few tenths of an eV too large, as its gap is mostly wider than G₀W₀'s and lacks spin–orbit coupling. A substrate or a dielectric would narrow the gap, and make donors and acceptors shallower. A carrier spreads over the cell if its mean weight on the outer half of the atoms is over 60% of that on all. A charge that is only such a carrier isn't counted, and a method that doesn't hold a charge has no value for its levels. A defect that is positive at mid-gap acts as a donor, and one that is negative as an acceptor, while a neutral one may still be a deep trap. There two charges are given where a level lies within 0.1 eV, and a neutral defect's spread carrier counts as given up. The screening length is 2π times the in-plane polarisability. One-electron levels are Kohn–Sham eigenvalues above that method's valence band, aligned by the far atoms with no charge correction. They're among the ten bands on either side of the last filled one, less those that spread over the cell. Without spin or spin–orbit coupling each holds two electrons. HSE06's solid reservoirs have r²SCAN+rVV10's cells, which are scaled to its own minimum unless they hold layers, chains or molecules. In a limit that is rich in one of the host's elements, the monolayer sets the other's, and no further compound is considered. A method in which the monolayer is unstable against its elements has no such limits. Heights count from the bent sheet, and nearest atoms are in Å from the defect's middle, with z along the normal. Moments are Hirshfeld's. A small v is a vacancy.", "notes": ["At the charge +2, r²SCAN+rVV10 didn't hold a further hole at the defect.", "At the charge +1, HSE06 didn't hold a further hole at the defect."], "host_values": {"lattice_constants_Å": {"HSE06": [3.096], "r²SCAN+rVV10": [3.107], "rev-vdW-DF2": [3.11]}, "bonds_in_HSE06_Å": {"W–S": [2.39]}, "band_gap_eV": {"HSE06": 2.55, "screened hybrid": 3.12, "r²SCAN+rVV10": 2.11, "rev-vdW-DF2": 1.87, "r²SCAN+rVV10 with spin–orbit coupling": 1.76}, "valence_band_from_the_vacuum_eV": {"HSE06": -6.03, "screened hybrid": -6.36, "r²SCAN+rVV10": -5.87, "rev-vdW-DF2": -5.84, "r²SCAN+rVV10 with spin–orbit coupling": -5.65}, "static_screening_length_in_r²SCAN+rVV10_Å": 36.9, "formation_energy_eV_per_formula_unit": {"HSE06": -2.7, "r²SCAN+rVV10": -2.5, "rev-vdW-DF2": -2.45}}, "formation_energy_when_neutral_eV": {"from graphite and α-S": {"HSE06": 3.97, "r²SCAN+rVV10": 3.81, "rev-vdW-DF2": 3.66}, "on the two limits": "They are lower bounds, since a guest's own compounds with the host's elements may form first, which can raise them by several eV.", "W-rich, with C from graphite": {"HSE06": 2.62, "r²SCAN+rVV10": 2.56, "rev-vdW-DF2": 2.44}, "S-rich, with C from graphite": {"HSE06": 3.97, "r²SCAN+rVV10": 3.81, "rev-vdW-DF2": 3.66}}, "charge_with_the_Fermi_level_at_mid_gap": {"HSE06": "0 or -1", "screened hybrid": "0 or -1", "r²SCAN+rVV10": "0 or -1", "rev-vdW-DF2": "0"}, "charges_stable_within_the_gap": {"HSE06": [0, -1], "screened hybrid": [0, -1]}, "charge_transition_levels": [{"transition": "(0/-1)", "from_the_vacuum_eV": {"HSE06": -4.73, "screened hybrid": -4.8, "r²SCAN+rVV10": -4.75, "rev-vdW-DF2": -4.71, "r²SCAN+rVV10 with spin–orbit coupling": -4.74}, "above_the_valence_band_eV": {"HSE06": 1.3, "screened hybrid": 1.56, "r²SCAN+rVV10": 1.12, "rev-vdW-DF2": 1.14, "r²SCAN+rVV10 with spin–orbit coupling": 0.91}, "below_the_conduction_band_eV": {"HSE06": 1.25, "screened hybrid": 1.56, "r²SCAN+rVV10": 0.99, "rev-vdW-DF2": 0.74, "r²SCAN+rVV10 with spin–orbit coupling": 0.85}}, {"transition": "(-1/-2)", "from_the_vacuum_eV": {"HSE06": -3.14, "screened hybrid": -3.17, "r²SCAN+rVV10": -3.23, "rev-vdW-DF2": -3.41, "r²SCAN+rVV10 with spin–orbit coupling": -3.24}, "above_the_valence_band_eV": {"HSE06": 2.9, "screened hybrid": 3.19, "r²SCAN+rVV10": 2.63, "rev-vdW-DF2": 2.43, "r²SCAN+rVV10 with spin–orbit coupling": 2.41}, "below_the_conduction_band_eV": {"HSE06": -0.35, "screened hybrid": -0.06, "r²SCAN+rVV10": -0.53, "rev-vdW-DF2": -0.56, "r²SCAN+rVV10 with spin–orbit coupling": -0.65}}], "agreement_of_the_methods": "HSE06, r²SCAN+rVV10 and rev-vdW-DF2 agree on the sign of the formation energy from the elements, and span 0.31 eV, or 8% of the largest. HSE06, screened hybrid, r²SCAN+rVV10 and rev-vdW-DF2 agree on its charge at mid-gap, though a level lies close to there. From the vacuum, the 4 functionals' (0/-1) levels span 0.09 eV, or 4% of HSE06's gap. From the vacuum, the 4 functionals' (-1/-2) levels span 0.27 eV, or 11% of HSE06's gap.", "states": [{"charge": 0, "method": "HSE06", "net_spin_μB": 0, "structure": "One C lies 0.69 Å inwards from a site of S, with 3 W at 2.00 Å.", "Bader_charges_e": ["C -1.00"], "one_electron_levels_in_the_gap_eV": {"HSE06": ["1.30: empty, 36% on S, 32% on C, 31% on W"], "r²SCAN+rVV10 with spin–orbit coupling": ["0.70 (×2): empty"]}, "nearest_atoms": ["C 0.00 0.00 0.82", "W -1.54 0.89 -0.11", "W 0.00 -1.77 -0.11", "W 1.54 0.89 -0.11", "S 0.00 0.00 -1.76", "S -1.52 2.65 1.52", "S 1.53 -2.64 1.52", "S 3.05 -0.01 1.52", "S 1.52 2.65 1.52", "S -3.05 -0.01 1.52", "S -1.53 -2.64 1.52", "W 3.11 -1.79 -0.05", "W 0.00 3.59 -0.05", "W -3.11 -1.79 -0.05"]}, {"charge": -1, "method": "HSE06", "net_spin_μB": 1, "structure": "One C lies 0.56 Å inwards from a site of S, with 3 W at 2.04 Å.", "largest_moments_μB": ["C 0.51", "S 0.05"], "Bader_charges_e": ["C -1.05"], "one_electron_levels_in_the_gap_eV": {"HSE06": ["0.59: up, filled, 39% on W, 33% on S, 28% on C", "2.09: down, empty, 38% on S, 33% on W, 28% on C"], "r²SCAN+rVV10 with spin–orbit coupling": ["0.43: filled", "1.45: empty"]}, "charge_correction_eV": 0.82, "nearest_atoms": ["C 0.00 0.00 0.95", "W 0.00 -1.74 -0.10", "W -1.51 0.87 -0.10", "W 1.51 0.87 -0.10", "S 0.00 0.00 -1.77", "S -1.52 2.63 1.52", "S 1.52 -2.63 1.52", "S 3.04 0.00 1.52", "S 1.52 2.63 1.52", "S -3.04 0.00 1.52", "S -1.52 -2.63 1.52"]}, {"charge": -2, "method": "HSE06", "net_spin_μB": 0, "structure": "One C lies 0.52 Å inwards from a site of S, with 3 W at 2.01 Å.", "Bader_charges_e": ["C -1.18"], "one_electron_levels_in_the_gap_eV": {"HSE06": ["0.24 (×2): filled, 66% on W, 30% on S", "1.36: filled, 36% on S, 35% on W, 30% on C"], "r²SCAN+rVV10 with spin–orbit coupling": ["1.07 (×2): filled"]}, "charge_correction_eV": 3.32, "nearest_atoms": ["C 0.00 0.00 1.00", "W 1.47 0.85 -0.08", "W 0.00 -1.69 -0.08", "W -1.47 0.85 -0.08", "S 0.00 0.00 -1.81", "S -1.53 2.62 1.53", "S 1.51 -2.64 1.53", "S 3.04 0.01 1.53", "S 1.53 2.62 1.53", "S -3.04 0.01 1.53", "S -1.51 -2.64 1.53"]}], "run_times": ["r²SCAN+rVV10 single point in our DFT code (48 atoms): 15 s on 4 vCPUs (AMD EPYC).", "r²SCAN+rVV10 rough relaxations of the search, up to eight in turn, in our DFT code, 15 runs (48 atoms): 31 to 719 s each on 4 vCPUs (AMD EPYC 9755).", "relaxations with a learned potential, and not DFT (48 atoms): 3 s on one shared H100.", "relaxations with the learned potential PET-MAD, and not DFT (48 atoms): 142 s on 16 vCPUs (AMD EPYC).", "r²SCAN+rVV10 single point in our DFT code, 5 runs (108 atoms): 39 to 90 s each on 16 vCPUs (AMD EPYC 9755, Intel Xeon, Intel Xeon 6975P-C).", "r²SCAN+rVV10 relaxation in our DFT code, 8 runs (108 atoms): 56 to 174 s each on 16 vCPUs (AMD EPYC 9755, Intel Xeon 6975P-C, Intel Xeon Platinum 8488C).", "HSE06 single point in our DFT code (108 atoms): 9 s on one H200.", "HSE06 relaxation in our DFT code, 4 runs (108 atoms): 11 to 16 s each on one H100.", "HSE06 search for a lower electronic state in our DFT code, 3 runs (108 atoms): 25 to 41 s each on one H100.", "r²SCAN+rVV10 search for a lower electronic state in our DFT code, 3 runs (108 atoms): 192 to 420 s each on 16 vCPUs (AMD EPYC 9755, Intel Xeon 6975P-C).", "screened hybrid single point in our DFT code (108 atoms): 482 s on 16 vCPUs (AMD EPYC).", "screened hybrid single point with a search for a lower electronic state in our DFT code, 3 runs (108 atoms): 32 to 63 s each on one H100.", "rev-vdW-DF2 single point in our DFT code (108 atoms): 51 s on 16 vCPUs (AMD EPYC 9755).", "rev-vdW-DF2 relaxation with a search for a lower electronic state in our DFT code, 3 runs (108 atoms): 65 to 130 s each on 16 vCPUs (AMD EPYC 9755, Intel Xeon 6975P-C).", "r²SCAN+rVV10 spin–orbit single point in our DFT code (108 atoms): 10 s on one H100.", "r²SCAN+rVV10 spin–orbit single point with a search for a lower electronic state in our DFT code, 3 runs (108 atoms): 16 to 23 s each on one H100."]}